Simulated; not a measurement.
{"formula": "Se", "space_group": "C222_1", "property": "Seebeck coefficient against doping and temperature", "of": {"carriers": "electrons"}, "method": {"name": "Boltzmann equation at a constant relaxation time, on HSE06's bands with spin–orbit coupling, as our own script fitted them to its levels and r²SCAN's", "program": "The DFT code and BoltzTraP2 26.3.1", "known_error": "In our only tests with gaps over 1 eV in r²SCAN, on three oxides and TiCoSb, whose gaps reach 2.2 eV, it fell short of all 14 measured coefficients, typically by a third."}, "notes": ["Each mass is that of one parabolic band with as many electrons and the same conductivity or Seebeck coefficient.", "The values without an axis are for grains of all orientations side by side.", "While one sign of carrier conducts, the coefficient depends on how the relaxation time changes with energy, and not on its length. The second set of values has scattering in proportion to the density of states, which in doped crystals missed measurements by more, nearly always falling short, and sometimes had the wrong sign.", "Doping only moves the Fermi level in the static crystal's bands, which is crude at 10²¹ per cm³. Phonon drag and polarons are left out, and whether the crystal can be so doped or so heated isn't calculated.", "The remaining notes are on the crystal's structure and ground state.", "The gap in r²SCAN+rVV10 is typically 20 to 30% too narrow, by our tests."], "caution": "The crystal's structure or ground state is in some doubt; see the notes after the results.", "values": {"net_doping_per_cm3": [1e+18, 1e+19, 1e+20, 1e+21], "seebeck_coefficient_microvolt_per_K": {"300 K": [-553, -358, -191, -85], "600 K": [-695, -497, -307, -146], "900 K": [-762, -564, -369, -187]}, "seebeck_coefficient_with_scattering_by_density_of_states_microvolt_per_K": {"300 K": [-458, -262, -88, -45], "600 K": [-585, -388, -203, -95], "900 K": [-671, -473, -282, -136]}, "seebeck_coefficient_by_axis_microvolt_per_K": {"a": {"300 K": [-550, -355, -188, -75], "600 K": [-681, -484, -292, -128], "900 K": [-741, -543, -347, -164]}, "b": {"300 K": [-535, -340, -173, -84], "600 K": [-684, -487, -299, -152], "900 K": [-765, -567, -372, -198]}, "c": {"300 K": [-566, -372, -204, -94], "600 K": [-712, -514, -323, -158], "900 K": [-778, -580, -384, -199]}}, "conductivity_over_relaxation_time_1e18_per_ohm_m_s": {"300 K": [0.037, 0.36, 3.3, 26], "600 K": [0.029, 0.29, 2.8, 26], "900 K": [0.027, 0.27, 2.7, 25]}, "conductivity_over_relaxation_time_by_axis_1e18_per_ohm_m_s": {"a": {"300 K": [0.045, 0.44, 4.0, 29], "600 K": [0.034, 0.33, 3.2, 27], "900 K": [0.028, 0.28, 2.8, 25]}, "b": {"300 K": [0.024, 0.24, 2.0, 13], "600 K": [0.017, 0.17, 1.6, 14], "900 K": [0.015, 0.15, 1.5, 15]}, "c": {"300 K": [0.041, 0.41, 3.8, 34], "600 K": [0.037, 0.37, 3.6, 36], "900 K": [0.037, 0.37, 3.7, 37]}}, "undoped_seebeck_coefficient_microvolt_per_K": {"900 K": -169}, "undoped_seebeck_coefficient_with_scattering_by_density_of_states_microvolt_per_K": {"900 K": -190}, "undoped_seebeck_coefficient_by_axis_microvolt_per_K": {"a": {"900 K": -94}, "b": {"900 K": 89}, "c": {"900 K": -387}}, "undoped_conductivity_over_relaxation_time_1e18_per_ohm_m_s": {"900 K": 5.7e-05}, "undoped_conductivity_over_relaxation_time_by_axis_1e18_per_ohm_m_s": {"a": {"900 K": 6.4e-05}, "b": {"900 K": 4e-05}, "c": {"900 K": 6.9e-05}}, "undoped_carriers_of_each_sign_per_cm3": {"900 K": 1200000000000000.0}, "fermi_level_above_the_conduction_band_bottom_eV": {"300 K": [-0.1, -0.03, 0.04, 0.16], "600 K": [-0.27, -0.15, -0.02, 0.14], "900 K": [-0.47, -0.29, -0.11, 0.11]}, "conductivity_mass_in_electron_masses": {"300 K": [0.77, 0.78, 0.86, 1.1], "600 K": [0.97, 0.97, 1.0, 1.1], "900 K": [1.1, 1.1, 1.1, 1.1]}, "seebeck_mass_in_electron_masses": {"300 K": [1.6, 1.6, 1.9, 3.0], "600 K": [2.4, 2.4, 2.5, 3.0], "900 K": [2.7, 2.7, 2.7, 2.9]}, "highest_power_factor_over_relaxation_time_1e10_W_per_m_K2_s": {"300 K": 18, "600 K": 55, "900 K": 89}, "doping_at_that_power_factor_per_cm3": {"300 K": 1e+21, "600 K": 1e+21, "900 K": 1e+21}, "seebeck_coefficient_at_that_power_factor_microvolt_per_K": {"300 K": -85, "600 K": -146, "900 K": -187}, "with_a_coefficient_of_at_least_100_microvolt_per_K": {"highest_power_factor_over_relaxation_time_1e10_W_per_m_K2_s": {"300 K": 17}, "doping_at_that_power_factor_per_cm3": {"300 K": 6e+20}, "seebeck_coefficient_at_that_power_factor_microvolt_per_K": {"300 K": -101}}, "gap_of_these_bands_eV": 1.98}, "structure": {"cell": {"a": 5.476, "b": 8.502, "c": 5.019}, "sites": [["Se", "8c", 0.1933, 0.1049, 0.1689]], "relaxed_in": "r²SCAN+rVV10", "starting_structure": "a calculated one from the Alexandria database"}, "ground_state": {"method": "r²SCAN+rVV10", "program": "dft", "energy_above_hull_meV_per_atom": 39, "magnetic_order": "none"}, "notes_on_the_results": {"notes": ["The bands are r²SCAN's, corrected by a fit to HSE06's own levels at 74 k-points. Near the edges the fit misses a point that is left out of it by about 8 meV, on average.", "The bands have a gap of 1.98 eV, against a gap of 1.42 eV in r²SCAN with spin–orbit coupling.", "Within 0.3 eV of their bottom, the conduction bands have minima at a point near k = (0.44, 0.44, 0) (2 valleys, in one spin–orbit branch), at a point near k = (0.44, 0.42, 0) (2 valleys, in one spin–orbit branch), at a point near k = (0.21, 0, 0) (2 valleys, in one spin–orbit branch, 0.07 eV higher), at Γ (one valley, in one spin–orbit branch, 0.12 eV higher) and further off at other points. Here k is in the reciprocal axes of the conventional cell. Valleys with a barrier of under 15 meV between them count as one. Where the coupling parts the spins, a valley that is named for a point may lie beside it. Where two bands cross, the interpolation can make the crossing look like a valley.", "The sums count the calculated bands' states within 1.2 eV of the band edges, with BoltzTraP2's limit on the Fermi function's argument (fd._FD_XMAX) set to 60. For the second set, our script finds the mean squared velocity at each energy in bins of 0.005 meV, on up to eight randomly shifted k-meshes.", "BoltzTraP2 interpolated the bands from 698 k-points that symmetry leaves distinct, and misses further points near the edges by about 3 meV. As a check, the sums were repeated with those further points in the interpolation, with other random shifts. That changes the given tables of Seebeck coefficients and conductivities by 8% or less, with a coefficient's size taken as at least 86 μV/K and at most 500.", "The undoped values hang on the gap, and the coefficient above all on the assumption that electrons and holes have the same relaxation time. At 900 K they hold only for a perfect crystal, since a real one's defects can outnumber so few carriers. At 300 and 600 K so few carriers cross the gap that they aren't given.", "The highest power factor is sought among the dopings of 10¹⁷ to 10²¹ per cm³ that give the coefficient the carriers' own sign, and leave the Fermi level within 0.5 eV of the gap. At 300, 600 and 900 K it is still rising at one of those limits. At 300 K its coefficient is under 100 μV/K in size, so the carriers' own conduction of heat would leave a poor thermoelectric.", "The remaining notes are on the crystal's structure and ground state.", "The crystal's relaxation began in space group P1 with 4 atoms in the primitive cell, and ended within 0.03 Å of the higher symmetry of space group C222_1.", "Another structure of this formula, a measured one (COD 9008579) in space group P3_221, lies 39 meV per atom below the crystal."]}, "run_times": {"this_property": ["r²SCAN single point, 2 runs (4 atoms): 7 s (90 k-points) and 10 s (336 k-points) on 4 vCPUs (AMD EPYC).", "r²SCAN single point with band energies, 3 runs (4 atoms, 90 k-points): from 7 s (bands at 108 k-points) to 15 s (bands at 259 k-points) on 4 vCPUs (AMD EPYC), summing to 31 s.", "r²SCAN+SOC single point with band energies, 8 runs (4 atoms, 90 k-points): from 5 s (bands at 17 k-points) to 38 s (bands at 133 k-points) on 16 vCPUs, summing to 2.8 min.", "Gaussian-process model of a hybrid's correction to the bands, 3 runs: 3 to 5 s each on 4 vCPUs (AMD EPYC), summing to 12 s.", "HSE06+SOC single point with band energies, 2 runs (4 atoms, 48 k-points, light settings): 38 s (bands at 28 k-points) and 2.0 min (bands at 20 k-points) on 16 vCPUs.", "BoltzTraP2, band interpolation and Boltzmann transport, 2 runs (4 atoms, 10 bands): 28 s (698 irreducible k-points) and 38 s (738 irreducible k-points) on 4 vCPUs (Intel Xeon).", "BoltzTraP2, band interpolation and search for valleys (4 atoms, 10 bands, 698 irreducible k-points): 13 s on 4 vCPUs (AMD EPYC).", "Together these used 97 vCPU-minutes."]}}